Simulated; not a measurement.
{"fragment": "Al(acac)(CH3)2", "formula": "AlC7H13O2", "abbreviations": {"acac": "acetylacetonate, C5H7O2"}, "face": "CoAl(110)", "about": "Part of a network of reactions for the thermal atomic layer deposition of CoAl on itself. The slab was cut from the crystal at rev-vdW-DF2's lattice (a = 2.839 Å), and is 6.2 Å thick, with its lowest 50% of atoms held and Al and Co outermost. It's the face that NiAl and RhAl have lowest in rev-vdW-DF2, and its surface energy is 5% above that of CoAl's own lowest, (210), at the middle of the film's range of chemical potentials. In rev-vdW-DF2's tests of this slab with Cl, CO and an adatom, a finer k-mesh than the energies' moved an energy of adsorption by up to 0.02 eV (0.8%), a wider cell (where the site was the same) by 0.006 eV (0.3%), and more held layers by 0.04 eV (1.9%), where the percentages are of those energies' mean size. The clean slab has no moment in rev-vdW-DF2, but r²SCAN+rVV10 has a magnetic state that is 41 meV an atom lower, which isn't used.", "method": "Plane-wave PAW DFT. rev-vdW-DF2 made the structures and vibrations, from starts that learned potentials proposed, and r²SCAN+rVV10, optB88-vdW and RPBE are single points on those structures. optB88-vdW is close kin to rev-vdW-DF2, so their agreement shows little, and RPBE has no dispersion, so it binds large fragments too weakly. A star marks what is adsorbed. Each fragment is alone in its cell on a clean face, where a film that grows is crowded and rough. Energies are electronic, with no zero-point energy unless they say so. The slab is Al56Co56, with its lowest 56 atoms held, in a cell of 1.60 nm² by 25 Å, with a dipole correction. Its k-mesh is 2×2 shifted for structures and 2×2 shifted for energies, which are extrapolated from a Gaussian smearing of 0.2 eV. Each energy had a search for lower electronic states. rev-vdW-DF2's also tested for a magnet, and the other methods have spin only where it found one. Free molecules and solids were relaxed in rev-vdW-DF2 too, in cells and meshes of their own, and each method has one cutoff for them and the slab. Atoms count as bonded within 1.22 times the sum of their covalent radii plus 0.1 Å, and hollows of different stacking aren't told apart. Wavenumbers are with the slab held still, so by the reduced mass the stretch of a bond to one of its atoms is too low, by up to about half where that atom is much the lighter.", "search": "The learned potential PET-MAD relaxed 112 starts, which were made by docking it at random sites. It then tried 96 changes to the lowest. Another learned potential relaxed 144 more starts. DFT relaxed 4 of the proposed structures.", "known_errors": ["Against 9 binding energies of H, O and small molecules on Ru, Rh and Ir, derived from measurements, the mean absolute error was 0.33 eV (29% of the mean size) in rev-vdW-DF2, 0.49 (43%) in r²SCAN+rVV10, 0.33 (29%) in optB88-vdW and 0.29 (25%) in RPBE. In rev-vdW-DF2, all of them were too strong. RPBE's error is mostly that of NH₃ and two alkanes, which it binds too weakly or not at all. In rev-vdW-DF2, 7 differences between them of over 0.2 eV (0.61 on average) were 25% off, and 100% had the right sign. So rev-vdW-DF2 missed our pass mark (0.2 eV and 25%, with differences under 50% off and 85% right in sign). Trends between faces are barely tested. No measured case had a halogen, a precursor or a large ligand, or was on Mo or a compound.", "In all 26 whole reactions that were checked against tabulated enthalpies (of metal halides, carbonyls and RuO₄), all four methods put the way from the gaseous precursor to the film too far uphill, by a mean 1.6 to 1.9 eV a molecule (47% to 57% of the mean size). Their spread doesn't show this error, and how it's shared among the steps is unknown.", "A random 75 early fragments were searched again, about three times as hard and from another seed. In rev-vdW-DF2 that found a state over 0.1 eV lower (3% of a mean formation energy) in 6 of them, by at most 0.8 eV. The larger ones among them had had about 50 to 65 starts on PET-MAD, where later ones have 112."], "first_starts_that_became_something_else_on_PET-MAD": {"Al(acac)(CH3)* + CH3*": 22, "AlO(CH3CCHC(CH3)O)(CH3)* + CH3*": 2, "Al(acac)* + 2 CH3*": 1, "Al(CH3C(O)CHC(CH2)O)(CH3)2* + H*": 1, "others": 1}, "adsorption_energy_eV": {"reaction": "Al(acac)(CH3)2(g) → Al(acac)(CH3)2*", "rev-vdW-DF2": -2.02, "r²SCAN+rVV10": -2.42, "optB88-vdW": -1.81, "RPBE": 0.51, "range": "2.93 eV, 173% of their mean size (0.61 eV without RPBE)", "signs": "differ, but only by RPBE's"}, "formation_energy_eV": {"reaction": "Al(solid) + 7 CH4(g) + 2 H2O(g) → Al(acac)(CH3)2* + 9.5 H2(g)", "rev-vdW-DF2": 2.65, "r²SCAN+rVV10": 2.95, "optB88-vdW": 2.5, "RPBE": 6.3, "range": "3.80 eV, 106% of their mean size (0.45 eV without RPBE)", "signs": "agree"}, "desorption": {"about": "Whole, by detailed balance with an ideal gas, assuming that every collision sticks with no barrier, on 15 sites a nm². It may react sooner. The adsorbate's atoms vibrate harmonically on a rigid slab, with imaginary modes and those under 50 cm⁻¹ raised to that, which understates the entropy of what is loosely bound.", "°C": [200, 300, 400], "rev-vdW-DF2_zero_point_change_on_adsorbing_eV": -0.05, "free_energy_of_adsorption_at_10_Pa_eV": {"rev-vdW-DF2": [-0.38, -0.01, 0.35], "r²SCAN+rVV10": [-0.78, -0.41, -0.06], "optB88-vdW": [-0.16, 0.2, 0.56]}, "log10_rate_constant_per_s": {"rev-vdW-DF2": [-0.2, 3.7, 6.3], "r²SCAN+rVV10": [-4.5, 0.1, 3.3], "optB88-vdW": [2.1, 5.5, 7.9], "range": [6.6, 5.4, 4.6]}, "unbound_at_this_structure_or_too_weakly_bound_for_a_rate_in": ["RPBE"]}, "in_rev-vdW-DF2": {"bonded": "Al to 2 Al and 1 Co; C to 1 Al and 2 Co; H to 1 Co; C to 1 Co (×2); O to 1 Al (×2); C to 1 Al and 1 Co", "bonds_to_the_slab_Å": {"Al1–Co(s)": [2.44], "Al1–Al(s)": [2.7, 3.02], "C6–Co(s)": [2.11, 2.13], "C6–Al(s)": [2.38], "H8–Co(s)": [1.63], "C14–Co(s)": [2.03], "O15–Al(s)": [1.97], "C16–Co(s)": [2.11], "C18–Co(s)": [2.04], "C18–Al(s)": [2.55], "O23–Al(s)": [1.89]}, "own_bonds_Å": {"Al1–C2": 1.96, "Al1–C6": 2.49, "C6–H8": 1.23, "C10–C14": 1.51, "Al1–O15": 1.88, "C14–O15": 1.44, "C14–C16": 1.44, "C16–C18": 1.48, "C18–C19": 1.52, "Al1–O23": 1.85, "C18–O23": 1.46}, "bader_charge_e": -1.31, "bader_charges_e": {"Al1": 2.28, "C2": -0.71, "C6": -0.57, "C10": 0.03, "C14": 0.3, "O15": -1.39, "C16": -0.17, "C18": 0.26, "C19": 0.04, "O23": -1.43}, "work_function_eV": {"clean": 5.01, "with_it": 4.46}, "d_band_centre_of_the_bonded_atoms_when_clean_eV": -0.72, "largest_move_of_a_slab_atom_Å": 0.23, "wavenumbers_cm-1": "69 78 92 120 130 148 183 193 223 228 249 255 278 288 291 309 321 356 374 376 388 431 472 500 526 562 636 645 672 687 724 761 770 903 935 935 990 1003 1013 1027 1102 1161 1167 1189 1215 1347 1351 1364 1401 1404 1409 1417 1420 1422 1425 1629 1759 2797 2841 2893 2895 2928 2953 2977 2989 2994 2994 3013 3023", "poses_and_their_eV_above_it_on_the_structures_mesh": [["Al to 2 Al and 1 Co; C to 1 Al and 2 Co; H to 1 Co; C to 1 Co (×2); O to 1 Al (×2); C to 1 Al and 1 Co", 0.0], ["C to 1 Co (×2); O to 1 Al (×2); C to 1 Al and 1 Co", 0.24], ["C to 1 Al and 1 Co; O to 1 Al (×2); C to 1 Co (×2)", 0.24]], "structure_Å": "Al1 0.00 0.00 2.14; C2 -0.70 0.46 3.90; H3 -0.62 1.53 4.16; H4 -0.18 -0.11 4.69; H5 -1.77 0.19 3.96; C6 0.93 2.24 1.54; H7 1.28 1.67 2.44; H8 1.99 2.85 1.47; H9 0.30 3.03 2.02; C10 3.60 -1.84 2.76; H11 4.35 -1.09 2.45; H12 3.32 -1.63 3.81; H13 4.07 -2.83 2.72; C14 2.36 -1.77 1.90; O15 1.82 -0.44 1.98; C16 1.52 -2.94 1.84; H17 1.98 -3.83 2.31; C18 0.04 -3.04 1.77; C19 -0.60 -3.78 2.93; H20 -0.42 -3.23 3.88; H21 -0.19 -4.79 3.02; H22 -1.69 -3.86 2.78; O23 -0.53 -1.70 1.66; Al(s) -0.17 -1.40 -0.17; Al(s) 2.26 0.09 0.14; Co(s) -0.01 1.14 -0.03; Al(s) -0.17 3.56 -0.11; Co(s) 2.18 2.59 -0.12; Co(s) 2.32 -2.38 -0.04; Co(s) -0.03 -3.91 -0.07"}, "run_times": ["a search for a fragment's poses with the learned potential PET-MAD (135 atoms): 1,306 s on 16 vCPUs (AMD EPYC).", "relaxations with a learned potential, and not DFT (135 atoms): 66 s on one shared H100.", "rev-vdW-DF2 relaxation of a slab, 5 runs (112 to 135 atoms): 90 to 434 s each on 16 vCPUs (AMD EPYC).", "rev-vdW-DF2 single point on a slab, with a search for lower electronic states, 3 runs (112 to 135 atoms): 39 to 1,926 s each on 16 vCPUs (AMD EPYC).", "r²SCAN+rVV10 single point on a slab, with a search for lower electronic states, 2 runs (112 to 135 atoms): 153 to 229 s each on 16 vCPUs (AMD EPYC).", "optB88-vdW single point on a slab, with a search for lower electronic states, 2 runs (112 to 135 atoms): 55 to 59 s each on 16 vCPUs (AMD EPYC).", "RPBE single point on a slab, with a search for lower electronic states, 2 runs (112 to 135 atoms): 33 to 37 s each on 16 vCPUs (AMD EPYC).", "rev-vdW-DF2 force constants of an adsorbate by finite differences in the DFT code, 4 runs (135 atoms): 774 to 945 s each on 16 vCPUs (AMD EPYC)."]}